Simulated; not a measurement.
{"formula": "AgBi(CO3)2", "space_group": "C2/c", "property": "orbital make-up of the electronic states", "method": {"name": "r²SCAN, with Löwdin's projections of the states", "program": "our DFT code", "known_error": "In our tests on 61 crystals, our DFT code and VASP agreed within 0.05 eV on a centre and 1 point on a share nine times in ten, but another choice of orbitals often changes a share by 10 to 60% of itself, and typically moves a centre by 0.1 eV, or by 0.3 for an early metal's d and 0.7 for a metal's p."}, "notes": ["Our DFT code projects the states on free atoms' orbitals, made orthogonal by Löwdin's method, and our own script averages over energy, so counts and shares are approximate.", "A shell's centre is the mean energy of the middle 80% of its filled states, over all its element's atoms, and its marks are the means around their 10% and 90% points. Its count includes its share of the bonds, so a formally empty shell has one too.", "What a shell has below the lowest energy that is counted, as in the 2s bands of N, O and F, is left out, so its count can be short.", "Energies are from the valence-band top, and states are counted down to −12 eV, or −17 for Bi 6s. A shell may have gaps between its marks, so its centre is a mean and needn't be a level. Weight in a distant band can pull a mark far out, and the centre too.", "The shares of the highest filled and the lowest empty state are means over any states that are degenerate with them. Those within 0.3 eV can differ, since a flatter band nearby can outweigh that state.", "These states are calculated without spin–orbit coupling, which would split Bi 6p.", "The remaining notes are on the crystal's structure and ground state.", "r²SCAN puts Cu's and Ag's filled d levels too high, so such a compound's gap is typically 0.8 to 1.5 eV too narrow, and can close.", "With spin–orbit coupling a gap in r²SCAN is usually too narrow, so it needn't be nearer the real one than the gap without."], "caution": "Some of these results are doubtful; see the notes after them.", "values": {"filled_shells": {"Ag 4d": {"electrons_per_atom": 9.9, "centre_eV": -1.54, "lower_mark_eV": -2.9, "upper_mark_eV": -0.5}, "Bi 6s": {"electrons_per_atom": 1.9, "centre_eV": -8.9, "lower_mark_eV": -11.3, "upper_mark_eV": -1.9}, "Bi 6p": {"electrons_per_atom": 1.2, "centre_eV": -5.49, "lower_mark_eV": -8.9, "upper_mark_eV": -2.2}, "C 2p": {"electrons_per_atom": 1.4, "centre_eV": -6.72, "lower_mark_eV": -7.6, "upper_mark_eV": -5.6}, "O 2p": {"electrons_per_atom": 4.8, "centre_eV": -4.05, "lower_mark_eV": -8.1, "upper_mark_eV": -1.3}}, "shares_within_0.3_eV_of_the_valence_band_top_percent": {"Ag 4d": 54, "O 2p": 37, "Bi 6p": 1, "Bi 6s": 1, "the rest": 8}, "shares_within_0.3_eV_of_the_conduction_band_bottom_percent": {"Bi 6p": 42, "O 2p": 7, "C 2p": 5, "Ag 4d": 2, "the rest": 44}, "shares_of_the_highest_filled_state_percent": {"Ag 4d": 48, "O 2p": 43, "Bi 6s": 2, "the rest": 7}, "shares_of_the_lowest_empty_state_percent": {"Bi 6p": 41, "C 2p": 6, "O 2p": 5, "Ag 4d": 2, "the rest": 46}}, "structure": {"cell": {"a": 10.017, "b": 8.238, "c": 7.559, "beta": 122.5}, "sites": [["Ag", "4e", 0, 0.0605, 0.25], ["Bi", "4e", 0, 0.5843, 0.25], ["C", "8f", 0.2393, 0.3708, 0.289], ["O", "8f", 0.0929, 0.3746, 0.1272], ["O", "8f", 0.1514, 0.1951, 0.7188], ["O", "8f", 0.239, 0.0546, 0.5467]], "relaxed_in": "r²SCAN", "starting_structure": "a calculated one from the Alexandria database"}, "ground_state": {"method": "r²SCAN", "program": "our DFT code", "energy_above_hull_meV_per_atom": 34, "magnetic_order": "none"}, "notes_on_the_results": {"notes": ["The rest of the states lies in shells that aren't named, such as most elements' outer s, or in no orbital, as between the atoms. At the conduction-band bottom it is so large that the named shells are a poor description. Most metals' empty p shells aren't projected on, so their neighbours' counts and shares take in part of that weight."]}, "run_times": {"this_property": ["Our DFT code, r²SCAN single point with density of states (20 atoms, 100 k-points, 900-point k-mesh for the density of states): 45 s on 16 vCPUs (AMD EPYC)."]}}